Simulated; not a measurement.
{"material": "monolayer α-In₂Se₃ (tetrahedral In down) on Ag(100)", "family": "contacts to monolayer semiconductors", "design": {"channel": "tetra-down-In2Se3", "contact": "Ag", "face": "(100)"}, "system": "monolayer α-In₂Se₃ (tetrahedral In down) on Ag(100)", "channel": "α-In₂Se₃ (tetrahedral In down)", "contact": "Ag", "contact_structure": "fcc", "contact_face": "(100)", "method": "One unstrained sheet on a slab of the contact, relaxed in r²SCAN+rVV10 by our DFT code, with 0.1 eV of Gaussian smearing, from a structure that the learned potential PET-MAD had chosen and relaxed. The free sheet's HSE06 band edges, with spin–orbit shifts from r²SCAN in VASP, are placed by the electrostatic potential at the sheet's innermost atoms. The values are the cells' weighted mean.", "check_against_measurements": {"summary": "Against published spectra of 18 monolayers on clean conductors (such as those of Bruix et al.), hole barriers were 0.20 eV off (root mean square, and 0.64 at worst), and the change from one channel to another 0.13 eV off, while three monolayer transistors' electron barriers (Xing et al. and Liu et al.) were 0.16 to 0.63 eV under the calculated ones. The change from one contact to another is much less sure: in those spectra it was 0.23 eV off, no better than predicting no change (0.20), and in devices, mostly of thicker flakes that were calculated as one sheet, it was 0.34 eV off against 0.42, a gain that rests on one laboratory's series, with only 5 of 14 large calculated changes measured at half their size or more. One more measured contact gave no result, as its relaxation didn't settle. A later comparison, with one spectrum each of MoSSe, WSSe, PtTe₂, phosphorene, arsenene and PbI₂ (such as that of Sakano et al.), was worse: their hole barriers were 0.38 eV off (0.73 for phosphorene), and a change of channel 0.41 eV, against 0.73 for predicting none. Beyond those, only the dichalcogenides of Mo and W, PtSe₂, InSe and GaSe were compared. The other properties, the metallic compounds and most of the other contacts weren't.", "properties": {"electron barrier": {"bar": "missed, with an error of 0.23 eV in a change of contact in spectra, against 0.20 for predicting no change, though it met the bar in devices and, over all the spectra, for a change of channel", "least_change_taken_as_resolved": "0.45 eV"}, "hole barrier": {"bar": "missed, with an error of 0.23 eV in a change of contact in spectra, against 0.20 for predicting no change, though it met the bar in devices and, over all the spectra, for a change of channel", "least_change_taken_as_resolved": "0.45 eV"}}, "failed": {"a barrier's change between two contacts, against spectra": "an error in a change of 0.23 eV, against a bar of 0.40 and 0.20 for predicting no change, though it beat that against devices"}}, "limits": "This is an ideal, clean and static contact to an undoped sheet, unlike a metal that is evaporated straight onto one. The free sheet's edges are moved rigidly, which leaves out the contact's screening of the gap and the mixing of their states. Barriers read from transistors can be far lower. Only pure Fe, Co and Ni have spin, and no charge density wave is looked for, though a contact's free top layer can relax into one. The sheet can shift one thin slab's work function by up to about 0.3 eV.", "notes": ["its edges are moved with the potential at its middle, so once carriers enter a band that lies on one side, the barriers can be off by about 0.3 eV"], "caution": "Some of these results are doubtful; see the notes after them.", "definitions": "The electron barrier is the sheet's conduction edge less the Fermi level, and the hole barrier the Fermi level less its valence edge. The spacing is between the two facing planes of atoms. The work of separation parts the two without letting either relax.", "free_sheet": {"structure": "α", "lattice_A": [4.028, 4.028], "ionisation_energy_eV": 5.498, "electron_affinity_eV": 3.96}, "values": {"electron_barrier_eV": 0.098, "hole_barrier_eV": 1.44, "work_function_of_slab_underside_eV": 4.301, "vacuum_level_change_on_adding_sheet_eV": 1.138, "rigid_work_of_separation_J_per_m2": 0.553, "spacing_between_outer_planes_A": 2.656}, "cells": [{"contact_thickness": "5 planes", "contact_strains": [0.0268, -0.0119], "area_A2": 42.15, "weight": 0.5, "values": {"electron_barrier_eV": 0.092, "hole_barrier_eV": 1.446, "work_function_of_slab_underside_eV": 4.296, "vacuum_level_change_on_adding_sheet_eV": 1.141, "rigid_work_of_separation_J_per_m2": 0.542, "spacing_between_outer_planes_A": 2.684}, "largest_force_eV_per_A": 0.029, "structure_from_learned_potential": {"cell_A": [[4.028, 0.0, 0.0], [-2.014, 10.465, 0.0], [0.0, 0.0, 31.574]], "symbols": ["Se", "In", "Se", "In", "Se", "Se", "In", "Se", "In", "Se", "Se", "In", "Se", "In", "Se", "Ag", "Ag", "Ag", "Ag", "Ag", "Ag", "Ag", "Ag", "Ag", "Ag", "Ag", "Ag", "Ag", "Ag", "Ag", "Ag", "Ag", "Ag", "Ag", "Ag", "Ag", "Ag", "Ag", "Ag", "Ag"], "positions_A": [[-0.89, 1.215, 17.73], [-0.863, 3.555, 19.013], [-0.78, 3.576, 21.523], [1.246, 2.41, 23.247], [-0.77, 1.267, 24.564], [1.149, 4.74, 17.717], [1.139, 7.037, 19.066], [1.245, 7.079, 21.566], [3.265, 5.897, 23.248], [1.248, 4.733, 24.542], [-0.856, 8.219, 17.788], [-0.887, 10.553, 19.072], [-0.774, 10.551, 21.574], [1.257, 9.396, 23.304], [-0.761, 8.214, 24.574], [2.006, 2.101, 15.144], [-0.0, -0.005, 15.145], [2.02, 6.283, 15.143], [-0.006, 4.183, 15.135], [0.007, 8.377, 15.147], [0.0, 2.093, 13.136], [2.014, 0.0, 13.136], [0.0, 6.279, 13.136], [2.014, 4.186, 13.136], [2.014, 8.372, 13.136], [2.014, 2.093, 11.074], [0.0, 0.0, 11.074], [2.014, 6.279, 11.074], [0.0, 4.186, 11.074], [0.0, 8.372, 11.074], [0.0, 2.093, 9.008], [2.014, 0.0, 9.008], [0.0, 6.279, 9.008], [2.014, 4.186, 9.008], [2.014, 8.372, 9.008], [2.014, 2.093, 7.0], [0.0, 0.0, 7.0], [2.014, 6.279, 7.0], [0.0, 4.186, 7.0], [0.0, 8.372, 7.0]]}, "structure_after_dft": {"cell_A": [[4.028, 0.0, 0.0], [-2.014, 10.465, 0.0], [0.0, 0.0, 31.574]], "symbols": ["Se", "In", "Se", "In", "Se", "Se", "In", "Se", "In", "Se", "Se", "In", "Se", "In", "Se", "Ag", "Ag", "Ag", "Ag", "Ag", "Ag", "Ag", "Ag", "Ag", "Ag", "Ag", "Ag", "Ag", "Ag", "Ag", "Ag", "Ag", "Ag", "Ag", "Ag", "Ag", "Ag", "Ag", "Ag", "Ag"], "positions_A": [[-0.864, 1.229, 17.757], [-0.879, 3.557, 19.046], [-0.794, 3.578, 21.564], [1.242, 2.418, 23.248], [-0.774, 1.259, 24.564], [1.137, 4.722, 17.758], [1.144, 7.035, 19.066], [1.236, 7.065, 21.579], [3.259, 5.906, 23.262], [1.242, 4.739, 24.569], [-0.854, 8.21, 17.794], [-0.853, 10.539, 19.057], [-0.795, 10.553, 21.57], [1.24, 9.396, 23.257], [-0.774, 8.235, 24.57], [2.012, 2.095, 15.085], [0.004, -0.001, 15.084], [2.018, 6.276, 15.079], [0.0, 4.187, 15.089], [0.007, 8.369, 15.092], [0.0, 2.093, 13.099], [2.014, 0.0, 13.099], [0.0, 6.279, 13.099], [2.014, 4.186, 13.099], [2.014, 8.372, 13.099], [2.014, 2.093, 11.063], [0.0, 0.0, 11.063], [2.014, 6.279, 11.063], [0.0, 4.186, 11.063], [0.0, 8.372, 11.063], [0.0, 2.093, 9.034], [2.014, 0.0, 9.034], [0.0, 6.279, 9.034], [2.014, 4.186, 9.034], [2.014, 8.372, 9.034], [2.014, 2.093, 7.052], [0.0, 0.0, 7.052], [2.014, 6.279, 7.052], [0.0, 4.186, 7.052], [0.0, 8.372, 7.052]]}}, {"contact_thickness": "6 planes", "contact_strains": [0.0268, -0.0119], "area_A2": 42.15, "weight": 0.5, "values": {"electron_barrier_eV": 0.104, "hole_barrier_eV": 1.434, "work_function_of_slab_underside_eV": 4.307, "vacuum_level_change_on_adding_sheet_eV": 1.135, "rigid_work_of_separation_J_per_m2": 0.565, "spacing_between_outer_planes_A": 2.628}, "largest_force_eV_per_A": 0.009, "structure_from_learned_potential": {"cell_A": [[4.028, 0.0, 0.0], [-2.014, 10.465, 0.0], [0.0, 0.0, 33.664]], "symbols": ["Se", "In", "Se", "In", "Se", "Se", "In", "Se", "In", "Se", "Se", "In", "Se", "In", "Se", "Ag", "Ag", "Ag", "Ag", "Ag", "Ag", "Ag", "Ag", "Ag", "Ag", "Ag", "Ag", "Ag", "Ag", "Ag", "Ag", "Ag", "Ag", "Ag", "Ag", "Ag", "Ag", "Ag", "Ag", "Ag", "Ag", "Ag", "Ag", "Ag", "Ag"], "positions_A": [[2.91, 1.828, 19.856], [2.931, 4.156, 21.149], [2.91, 4.157, 23.654], [4.914, 3.0, 25.386], [2.902, 1.824, 26.664], [4.954, 5.297, 19.817], [4.923, 7.634, 21.104], [4.93, 7.65, 23.613], [6.937, 6.481, 25.33], [4.924, 5.336, 26.648], [2.92, 8.818, 19.811], [2.925, 11.123, 21.148], [2.903, 11.15, 23.652], [4.917, 9.972, 25.342], [2.905, 8.803, 26.63], [2.007, 2.096, 17.217], [-0.005, 0.001, 17.225], [2.026, 6.285, 17.224], [0.001, 4.182, 17.222], [0.01, 8.367, 17.219], [0.0, 2.093, 15.211], [2.014, 0.0, 15.211], [0.0, 6.279, 15.211], [2.014, 4.186, 15.211], [2.014, 8.372, 15.211], [2.014, 2.093, 13.145], [0.0, 0.0, 13.145], [2.014, 6.279, 13.145], [0.0, 4.186, 13.145], [0.0, 8.372, 13.145], [0.0, 2.093, 11.081], [2.014, 0.0, 11.081], [0.0, 6.279, 11.081], [2.014, 4.186, 11.081], [2.014, 8.372, 11.081], [2.014, 2.093, 9.011], [0.0, 0.0, 9.011], [2.014, 6.279, 9.011], [0.0, 4.186, 9.011], [0.0, 8.372, 9.011], [0.0, 2.093, 7.0], [2.014, 0.0, 7.0], [0.0, 6.279, 7.0], [2.014, 4.186, 7.0], [2.014, 8.372, 7.0]]}, "structure_after_dft": {"cell_A": [[4.028, 0.0, 0.0], [-2.014, 10.465, 0.0], [0.0, 0.0, 33.664]], "symbols": ["Se", "In", "Se", "In", "Se", "Se", "In", "Se", "In", "Se", "Se", "In", "Se", "In", "Se", "Ag", "Ag", "Ag", "Ag", "Ag", "Ag", "Ag", "Ag", "Ag", "Ag", "Ag", "Ag", "Ag", "Ag", "Ag", "Ag", "Ag", "Ag", "Ag", "Ag", "Ag", "Ag", "Ag", "Ag", "Ag", "Ag", "Ag", "Ag", "Ag", "Ag"], "positions_A": [[2.933, 1.855, 19.83], [2.935, 4.187, 21.104], [2.913, 4.164, 23.62], [4.919, 3.004, 25.314], [2.905, 1.837, 26.622], [4.959, 5.336, 19.794], [4.95, 7.665, 21.087], [4.928, 7.655, 23.604], [6.935, 6.488, 25.291], [4.921, 5.334, 26.614], [2.941, 8.837, 19.797], [2.95, 11.149, 21.11], [2.902, 11.146, 23.623], [4.915, 9.977, 25.302], [2.903, 8.811, 26.61], [2.004, 2.094, 17.18], [-0.005, -0.0, 17.178], [2.024, 6.28, 17.18], [-0.004, 4.183, 17.178], [0.009, 8.372, 17.18], [0.0, 2.093, 15.185], [2.014, 0.0, 15.185], [0.0, 6.279, 15.185], [2.014, 4.186, 15.185], [2.014, 8.372, 15.185], [2.014, 2.093, 13.153], [0.0, 0.0, 13.153], [2.014, 6.279, 13.153], [0.0, 4.186, 13.153], [0.0, 8.372, 13.153], [0.0, 2.093, 11.129], [2.014, 0.0, 11.129], [0.0, 6.279, 11.129], [2.014, 4.186, 11.129], [2.014, 8.372, 11.129], [2.014, 2.093, 9.099], [0.0, 0.0, 9.099], [2.014, 6.279, 9.099], [0.0, 4.186, 9.099], [0.0, 8.372, 9.099], [0.0, 2.093, 7.111], [2.014, 0.0, 7.111], [0.0, 6.279, 7.111], [2.014, 4.186, 7.111], [2.014, 8.372, 7.111]]}}], "notes_on_the_results": {"notes": ["the sheet is polar, so its ionisation energy and affinity are those of the side that faces the contact; on the free sheet's far side the vacuum level differs from that side's by +1.36 eV, in r²SCAN", "in the slab's own method the sheet's conduction edge lies at −0.07 eV from the Fermi level, so with 0.1 eV of smearing electrons enter that band and hold the Fermi level there; the electron barrier uses HSE06's edge with its spin–orbit shift, which lies at +0.17 eV from that one", "some of the sheet's atoms lie about a bond's length from the contact's, so mixed states may lie in its gap"]}, "run_times": ["starting structure from the learned potential PET-MAD, 2 runs (40 to 45 atoms): 37 to 39 s each on 16 vCPUs (AMD EPYC).", "r²SCAN+rVV10 relaxation in our DFT code, 2 runs (40 to 45 atoms): 105 to 300 s each on 16 vCPUs (AMD EPYC).", "r²SCAN+rVV10 single point in our DFT code, 2 runs (40 to 45 atoms): 122 to 179 s each on 16 vCPUs (AMD EPYC, Intel Xeon).", "r²SCAN+rVV10 single points on the whole and its two parts in our DFT code, 2 runs (40 to 45 atoms): 103 to 118 s each on 16 vCPUs (AMD EPYC)."]}